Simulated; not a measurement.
{"formula": "Y7Pt3", "space_group": "P6_3mc", "property": "phonon-limited electrical resistivity", "method": {"name": "An attempt at harmonic phonons and their coupling to each spin's electrons by linear response in PBEsol, without spin–orbit coupling", "program": "dft", "known_error": "It leaves out magnons and disorder of the spins, and in our tests it gave 0.24 to 0.79 times the measured resistivities of seven magnets that are ordered at 300 K, and Fe's current a polarisation of 21%, against 77% measured in a film (arXiv:2412.20531)."}, "notes": ["It's in PBEsol since the DFT code's linear response in r²SCAN doesn't take magnets.", "The remaining notes are on the crystal's structure and ground state.", "r²SCAN can give a metal moments that are too large, or that the real one lacks, and can choose the wrong order."], "caution": "Some of these results are doubtful; see the notes after them.", "structure": {"cell": {"a": 9.905, "c": 6.345}, "sites": [["Y", "2b", "1/3", "2/3", 0], ["Y", "6c", 0.1267, 0.8733, 0.1863], ["Y", "6c", 0.4605, 0.5395, 0.5104], ["Pt", "6c", 0.1895, 0.8105, 0.7676]], "relaxed_in": "r²SCAN", "starting_structure": "a calculated one from the Materials Project"}, "values": {"resistivity_300K_microohm_cm": null}, "ground_state": {"method": "r²SCAN", "program": "dft", "energy_above_hull_meV_per_atom": 15, "magnetic_order": "ferromagnetic"}, "notes_on_the_results": {"notes": ["No value is given. PBEsol loses or turns 43% of its moments, so the response would be of another state than the ground state's.", "Its moments change by 100% with the smearing and k-points of the linear response, so they are too fragile for it.", "The run wasn't on the structure given, but on the one to which it relaxes again in PBEsol."]}, "run_times": {"this_property": ["PBEsol single point, 2 runs (20 atoms): 57 s (200 k-points) and 64 s (36 k-points, spin-polarised) on 4 vCPUs (Intel Xeon).", "PBEsol single point (20 atoms, 200 k-points, spin-polarised): 60 s on 16 vCPUs (Intel Xeon).", "PBEsol relaxation (20 atoms, 96 k-points, spin-polarised, 7 steps): 5.3 min on 16 vCPUs (AMD EPYC).", "PBEsol DFPT electron–phonon coupling with its ground state and Boltzmann resistivity, out of memory (20 atoms, 6×6×6 k-mesh, 2×2×2 q-mesh, spin-polarised): 4.4 h on 60 vCPUs (AMD EPYC).", "Together these used 265 vCPU-hours."]}}